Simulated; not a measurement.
{"formula": "CsAuO", "space_group": "I4/mmm", "property": "Raman spectrum", "method": {"name": "harmonic modes at Γ, from force constants by displacements in r²SCAN+rVV10, and Born charges and Raman tensors by perturbation theory in r²SCAN, with Placzek's formula for a powder's areas at 532 nm and 300 K, off resonance", "program": "The DFT code, with our own scripts for the modes, their symmetries and their areas", "known_error": "In our tests on 40 insulators, half of 110 measured Raman lines were met within 1.4%, and nine in ten within 7%; the line of largest area was the one that is measured strongest in 8 of 10 crystals (whose spectra we took from memory), and no efficiency was set against a measured one."}, "notes": ["Strongest means of largest area. Widths aren't calculated, and a narrow line may stand taller.", "Only a few kinds of bond are examined in naming a mode's motion, so it may also stretch others.", "The values leave out spin–orbit coupling.", "The remaining notes are on the crystal's structure and ground state.", "In our tests on compounds of Rh, Ir, Pd, Pt or Au with oxygen or a halogen, the gap in r²SCAN+rVV10 was typically 30 to 50% narrower than HSE06's, which may itself be too wide."], "caution": "Some of these results are doubtful; see the notes after them.", "structure": {"cell": {"a": 10.092, "c": 6.137}, "sites": [["Cs", "8i", 0.2981, 0, 0], ["Au", "8h", 0.3532, 0.3532, 0], ["O", "8j", 0.2163, 0.5, 0]], "relaxed_in": "r²SCAN+rVV10", "starting_structure": "a calculated one from the Materials Project"}, "values": {"lines_allowed_by_symmetry": 12, "strongest_line_cm-1": 82, "strongest_line_percent_of_area": 38, "strongest_line_efficiency_1e-9_per_cm_per_sr": 250, "total_efficiency_1e-9_per_cm_per_sr": 650, "lines": [{"frequency_cm-1": 30, "symmetry": "Eg", "area_percent_of_strongest": null, "kinetic_energy_and_motion": "Au 60%, Cs 34%; turns Au₄O₄ groups"}, {"frequency_cm-1": 44, "symmetry": "B1g", "area_percent_of_strongest": null, "kinetic_energy_and_motion": "Cs 84%"}, {"frequency_cm-1": 60, "symmetry": "B2g", "area_percent_of_strongest": 56, "kinetic_energy_and_motion": "Au 66%, Cs 34%; bends Au₄O₄ groups"}, {"frequency_cm-1": 74, "symmetry": "A1g", "area_percent_of_strongest": 11, "kinetic_energy_and_motion": "Cs 100%"}, {"frequency_cm-1": 82, "symmetry": "Eg", "area_percent_of_strongest": 100, "kinetic_energy_and_motion": "Cs 65%, Au 35%"}, {"frequency_cm-1": 88, "symmetry": "B2g", "area_percent_of_strongest": 43, "kinetic_energy_and_motion": "Cs 66%, Au 34%"}, {"frequency_cm-1": 96, "symmetry": "B1g", "area_percent_of_strongest": 26, "kinetic_energy_and_motion": "Au 72%, Cs 16%; bends Au₄O₄ groups"}, {"frequency_cm-1": 117, "symmetry": "A1g", "area_percent_of_strongest": 5, "kinetic_energy_and_motion": "Au 100%; bends Au₄O₄ groups"}, {"frequency_cm-1": 236, "symmetry": "Eg", "area_percent_of_strongest": "<1", "kinetic_energy_and_motion": "O 93%; bends Au₄O₄ groups"}, {"frequency_cm-1": 501, "symmetry": "B1g", "area_percent_of_strongest": 6, "kinetic_energy_and_motion": "O 85%; stretches Au–O"}, {"frequency_cm-1": 538, "symmetry": "B2g", "area_percent_of_strongest": 3, "kinetic_energy_and_motion": "O 100%; stretches Au–O"}, {"frequency_cm-1": 549, "symmetry": "A1g", "area_percent_of_strongest": 11, "kinetic_energy_and_motion": "O 100%; stretches Au–O symmetrically"}], "optical_modes_by_where_symmetry_allows_them": {"Raman": "3A1g + 3B1g + 3B2g + 3Eg", "infrared": "2A2u + 5Eu", "neither Raman nor infrared": "3A2g + B1u + 2B2u"}, "mean_electronic_permittivity": 3.88}, "ground_state": {"method": "r²SCAN+rVV10", "program": "dft", "energy_above_hull_meV_per_atom": 0, "magnetic_order": "none"}, "notes_on_the_results": {"notes": ["Its lines under 50 cm⁻¹ aren't counted among the strongest, in the shares or in the efficiencies. They lie close to the laser's own line, and their areas go nearly as the inverse square of an unsure frequency. As calculated, and in percent of the strongest line above 50 cm⁻¹, those areas are 177 at 30 and 57 at 44 cm⁻¹.", "With a least direct gap of only 1.55 eV in r²SCAN+rVV10, the Raman strengths are rough, and in our test a gap of 1.2 eV gave ZnO the wrong strongest line. They grow fast as a gap narrows, so any error in the gap shows in them, and a laser of 2.33 eV that is near the real gap, or above it, gives other strengths, by resonance.", "A separate calculation of its harmonic spectrum, by frozen waves, found no imaginary mode at its own wavevectors.", "The remaining notes are on the crystal's structure and ground state.", "Learned potentials relaxed some other structures of this formula and put them higher, and DFT didn't calculate them, so one may still be lower."]}, "run_times": {"this_property": ["r²SCAN+rVV10 finite-difference Γ-point phonons with their ground state (12 atoms, 45 k-points): 30 s on 16 vCPUs (AMD EPYC).", "r²SCAN DFPT permittivity and Born charges with their ground state (12 atoms, 45 k-points, further k-points of its own for the field's response): 19 s on 16 vCPUs (AMD EPYC).", "r²SCAN DFPT Raman tensors and χ⁽²⁾ with their ground state (12 atoms, 4×4×4 k-mesh, 6×6×6 k-mesh for the density and further k-points of its own for the field's response): 3.1 min on 16 vCPUs (Intel Xeon).", "Together these used 63 vCPU-minutes."]}}